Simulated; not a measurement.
{"subject": "Diffusion of Zn in place of Si, with one Si vacancy, along the Σ5 (310)[001] symmetric tilt boundary of NiSi2 (fluorite)", "series": ["Vacancies, alone or with a guest, diffusing along the Σ5 (310)[001] symmetric tilt boundary of NiSi2 (fluorite), in which the moving element changes", "Diffusion of Zn in place of Si, with one Si vacancy, along grain boundaries of NiSi2 (fluorite), in which the boundary changes"], "method": "Plane-wave PAW r²SCAN, at a cutoff of 480 eV, with no spin–orbit coupling, zero-point energy, tunnelling or entropy. The periodic cell has 168 sites and one defect, 10.1 Å from its images. Its size is fixed, as are the atoms at its second boundary, 12.3 Å away. The perfect crystal's cell has 96 sites, and meshes that are about as dense. A learned potential proposed the defect's forms and the hops between them, some of several atoms at once, within about 4.5 Å of the boundary. An optimiser of ours then relaxed on r²SCAN's forces the forms that might be lowest, and the forms and saddles of the lowest routes, aiming at 0.03 eV/Å, on 4 k-points and with a Gaussian smearing of 0.25 eV. Those runs had no spin. It passed by those of the host's hops that the potential, corrected by the case's DFT results, put about 0.3 eV or more under their route's top. Hops in which atoms pass from site to site in a ring round the cell, or that take an antisite about half its width from the rest of the defect, were left out. Each relaxed hop was traced from end to end, in steps that move no atom by more than about 1 Å, so a short one may have no points but its ends and its top. No frequencies were calculated. Each energy is a single point on 28 k-points, with a search for lower electronic states, extrapolated from a smearing of 0.15 eV. There the program solves a few k-points and interpolates to the rest, and the search's trials take a coarser mesh. The other methods are such single points on r²SCAN's deciding structures, on 28 k-points, scaled to their own volume of NiSi2: PBEsol (360 eV, lengths × 1.0007) and RPBE (360 eV, lengths × 1.0174). Lengths, charges and moments are r²SCAN's. A route is a chain of hops that carries Zn on without end, at least partly along the named direction, and its migration barrier is its highest point over that defect's lowest form. A guest and its vacancy or extra atom travel together, within about half the cell's width, so routes on which they part are left out. Of the host's atoms only Si was sent from site to site, so forms and routes with antisites weren't sought, though any that turned up count. They could raise or lower the barrier. Each migration barrier counts from the lowest state in its own cell, so where the boundary binds the mover it can have a higher one than the crystal and still carry more.", "known_errors": "In random cases without a gap, a second search, twice as hard and on another potential, changed the easiest direction's value by 0.03 eV on average (2% of the mean value), and by over 0.1 eV in 4 of 32, and the other direction's by 0.02 eV on average (1% of the mean value), and by over 0.1 eV in 3 of 32. In tests, mostly of metals' grain boundaries, a new search in a cell of about twice the area changed the easiest direction's value by 0.15 eV on average (8% of the mean value), and by over 0.1 eV in 7 of 12, and the other direction's by 0.13 eV on average (6% of the mean value), and by over 0.1 eV in 3 of 11. One ordered boundary or interface at 0 K isn't a real one, which is more disordered and has many routes. ", "lab_check": "Too few measurements could be compared to pass or fail our migration barriers in conducting compounds. The mean error of r²SCAN was 1.56 eV for 3 loosely measured activation energies of guests in films of TiN (205% of their size, with all of ours too high). Such measurements disagree widely, and a film may have open gaps between its grains.", "clean_boundary": {"method": "r²SCAN", "crystal": "fluorite", "sigma": 5, "disorientation_deg": 36.87, "energy_J_m2": 0.841, "excess_volume_A": 0.36, "roomiest_hole_radius_A": 2.58, "roomiest_hole_radius_in_the_bulk_A": 2.33, "repeat_in_coincidence_cells": 1, "found_by": "A search of 4,698 trials on interatomic potentials, ranked by the learned PET-MAD, varied the grains' slide, the boundary's number of atoms and its repeat, at the crystal's composition. r²SCAN relaxed the lowest candidates, and this is the lowest of those that ended soundly, or the simplest that ties with it."}, "doubts": ["At the boundary a lone Si vacancy's lowest form has antisites in r²SCAN. Those weren't sought systematically beside the guest, so the pair may be only metastable, and its values don't compare with that vacancy's."], "in_the_perfect_crystal": [{"defect": "Zn in place of Si, with one Si vacancy", "searched": {"PET-MAD": {"starts": 105, "forms": 8, "paths": 11}, "r²SCAN": {"forms": 5, "paths": 2}}, "forms": [{"form": "A", "Zn": {"neighbours_A": {"Ni": [2.43, 2.43, 2.43, 2.44], "Si": [2.65, 2.66, 2.66, 2.67, 2.67, 2.67]}, "next_atom_beyond_those_A": 3.8, "Voronoi_volume_A3": 14.4, "from_the_nearest_Si_site_A": 0.01, "Bader_charge_e": 0.4}, "emptiest_Si_site_before_it_was_emptied": {"neighbours_A": {"Ni": [2.33, 2.33, 2.33, 2.33], "Si": [2.69, 2.69, 2.69, 2.69, 2.69, 2.69]}, "next_atom_beyond_those_A": 3.81, "Voronoi_volume_A3": 14.0}, "nearest_atom_to_that_site_now_A": 2.42, "Zn_to_that_A": 4.65, "over_the_lowest_form_eV": {"r²SCAN": 0.0}}, {"form": "B", "Zn": {"neighbours_A": {"Ni": [2.43, 2.43, 2.43, 2.43], "Si": [2.66, 2.66, 2.66, 2.66, 2.67, 2.67]}, "next_atom_beyond_those_A": 3.81, "Voronoi_volume_A3": 14.4, "from_the_nearest_Si_site_A": 0.0, "Bader_charge_e": 0.4}, "emptiest_Si_site_before_it_was_emptied": {"neighbours_A": {"Ni": [2.33, 2.33, 2.33, 2.33], "Si": [2.69, 2.69, 2.69, 2.69, 2.69, 2.69]}, "next_atom_beyond_those_A": 3.81, "Voronoi_volume_A3": 14.0}, "nearest_atom_to_that_site_now_A": 2.43, "Zn_to_that_A": 6.02, "over_the_lowest_form_eV": {"r²SCAN": 0.03}}, {"form": "C", "Zn": {"neighbours_A": {"Ni": [2.4, 2.43, 2.44, 2.45], "Si": [2.65, 2.66, 2.66, 2.67, 2.67, 2.68]}, "next_atom_beyond_those_A": 3.8, "Voronoi_volume_A3": 14.4, "from_the_nearest_Si_site_A": 0.01, "Bader_charge_e": 0.4}, "emptiest_Si_site_before_it_was_emptied": {"neighbours_A": {"Ni": [2.33, 2.33, 2.33, 2.33], "Si": [2.69, 2.69, 2.69, 2.69, 2.69, 2.69]}, "next_atom_beyond_those_A": 3.81, "Voronoi_volume_A3": 14.0}, "nearest_atom_to_that_site_now_A": 2.39, "Zn_to_that_A": 3.8, "over_the_lowest_form_eV": {"r²SCAN": 0.15}}, {"form": "D", "Zn": {"neighbours_A": {"Ni": [2.42, 2.43, 2.49, 2.49], "Si": [2.65, 2.65, 2.65, 2.65, 2.78]}, "next_atom_beyond_those_A": 3.67, "Voronoi_volume_A3": 16.1, "from_the_nearest_Si_site_A": 0.1, "Bader_charge_e": 0.4}, "emptiest_Si_site_before_it_was_emptied": {"neighbours_A": {"Ni": [2.33, 2.33, 2.33, 2.33], "Si": [2.69, 2.69, 2.69, 2.69, 2.69, 2.69]}, "next_atom_beyond_those_A": 3.81, "Voronoi_volume_A3": 14.0}, "nearest_atom_to_that_site_now_A": 2.43, "Zn_to_that_A": 2.59, "over_the_lowest_form_eV": {"r²SCAN": 0.37}}], "main_hops": [{"hop": 1, "between_forms": ["D", "D"], "atoms_that_move_A": [["Zn", 2.49]], "Zn_at_the_top": {"neighbours_A": {"Ni": [2.22, 2.22]}, "next_atom_beyond_those_A": 2.95, "Voronoi_volume_A3": 18.0, "Bader_charge_e": 0.49}, "top_over_its_two_ends_eV": {"r²SCAN": [0.7, 0.7]}, "top_over_the_lowest_form_eV": {"r²SCAN": 1.07}}, {"hop": 2, "between_forms": ["C", "D"], "atoms_that_move_A": [["Si", 2.52]], "Si_at_the_top": {"neighbours_A": {"Ni": [2.12, 2.15]}, "next_atom_beyond_those_A": 2.72, "Voronoi_volume_A3": 17.5, "Bader_charge_e": 0.63}, "top_over_its_two_ends_eV": {"r²SCAN": [1.32, 1.09]}, "top_over_the_lowest_form_eV": {"r²SCAN": 1.46}}], "lowest_route_in_any_direction": {"hops_in_a_repeat": 10, "repeat_A": 5.38, "highest_hop": 2, "migration_barrier_eV": {"r²SCAN": 1.46, "PBEsol": 1.34, "RPBE": 1.26}}}], "at_the_boundary": [{"defect": "Zn in place of Si, with one Si vacancy", "searched": {"PET-MAD": {"starts": 665, "forms": 416, "paths": 958}, "r²SCAN": {"forms": 43, "paths": 22, "further_tops_looked_at": 31}}, "forms": [{"form": "A", "Zn": {"height_A": 0.97, "neighbours_A": {"Ni": [2.4, 2.5, 2.59], "Si": [2.53, 2.56, 2.73, 2.79, 2.83, 2.9]}, "next_atom_beyond_those_A": 3.61, "Voronoi_volume_A3": 17.5, "from_the_nearest_Si_site_A": 0.26, "Bader_charge_e": 0.37}, "emptiest_Si_site_before_it_was_emptied": {"height_A": 1.82, "neighbours_A": {"Ni": [2.25, 2.34, 2.35], "Si": [2.48, 2.61, 2.64, 2.67, 2.74, 2.78]}, "next_atom_beyond_those_A": 3.3, "Voronoi_volume_A3": 14.9}, "nearest_atom_to_that_site_now_A": 2.35, "Zn_to_that_A": 3.06, "host_atoms_well_off_their_sites": 1, "over_the_lowest_form_eV": {"r²SCAN": 0.0}}, {"form": "B", "Zn": {"height_A": 2.55, "neighbours_A": {"Ni": [2.49, 2.54, 2.56, 2.56], "Si": [2.59, 2.69, 2.69, 2.74, 2.87, 3.13]}, "next_atom_beyond_those_A": 3.5, "Voronoi_volume_A3": 16.7, "from_the_nearest_Si_site_A": 0.09, "Bader_charge_e": 0.43}, "emptiest_Si_site_before_it_was_emptied": {"height_A": 1.16, "neighbours_A": {"Ni": [2.29, 2.35, 2.35], "Si": [2.47, 2.52, 2.66, 2.71]}, "next_atom_beyond_those_A": 2.92, "Voronoi_volume_A3": 16.0}, "nearest_atom_to_that_site_now_A": 2.35, "Zn_to_that_A": 4.4, "over_the_lowest_form_eV": {"r²SCAN": 0.03}}, {"form": "C", "Zn": {"height_A": 0.96, "neighbours_A": {"Ni": [2.43, 2.49, 2.56, 2.96], "Si": [2.62, 2.62, 2.74, 2.75, 2.8, 2.81, 3.04]}, "next_atom_beyond_those_A": 3.77, "Voronoi_volume_A3": 16.6, "from_the_nearest_Si_site_A": 0.28, "Bader_charge_e": 0.43}, "emptiest_Si_site_before_it_was_emptied": {"height_A": 1.84, "neighbours_A": {"Ni": [2.33, 2.33, 2.34], "Si": [2.38, 2.61, 2.62, 2.69, 2.78]}, "next_atom_beyond_those_A": 3.02, "Voronoi_volume_A3": 15.1}, "nearest_atom_to_that_site_now_A": 2.34, "Zn_to_that_A": 4.04, "over_the_lowest_form_eV": {"r²SCAN": 0.06}}, {"form": "D", "Zn": {"height_A": 1.72, "neighbours_A": {"Ni": [2.43, 2.47, 2.5], "Si": [2.48, 2.58, 2.62, 2.62, 2.74, 2.78]}, "next_atom_beyond_those_A": 3.62, "Voronoi_volume_A3": 16.2, "from_the_nearest_Si_site_A": 0.19, "Bader_charge_e": 0.38}, "emptiest_Si_site_before_it_was_emptied": {"height_A": 1.16, "neighbours_A": {"Ni": [2.29, 2.35, 2.35], "Si": [2.47, 2.52, 2.66, 2.71]}, "next_atom_beyond_those_A": 2.92, "Voronoi_volume_A3": 16.0}, "nearest_atom_to_that_site_now_A": 2.31, "Zn_to_that_A": 3.15, "host_atoms_well_off_their_sites": 1, "over_the_lowest_form_eV": {"r²SCAN": 0.06}}, {"form": "E", "Zn": {"height_A": 1.77, "neighbours_A": {"Ni": [2.44, 2.45, 2.47], "Si": [2.47, 2.61, 2.61, 2.69, 2.75, 2.81]}, "next_atom_beyond_those_A": 3.18, "Voronoi_volume_A3": 15.6, "from_the_nearest_Si_site_A": 0.11, "Bader_charge_e": 0.37}, "emptiest_Si_site_before_it_was_emptied": {"height_A": 1.16, "neighbours_A": {"Ni": [2.29, 2.35, 2.35], "Si": [2.47, 2.52, 2.66, 2.71]}, "next_atom_beyond_those_A": 2.92, "Voronoi_volume_A3": 16.0}, "nearest_atom_to_that_site_now_A": 2.33, "Zn_to_that_A": 4.23, "over_the_lowest_form_eV": {"r²SCAN": 0.16}}, {"form": "F", "Zn": {"height_A": 1.48, "neighbours_A": {"Ni": [2.49, 2.49, 2.55], "Si": [2.59, 2.6, 2.78, 2.83, 2.93, 3.0]}, "next_atom_beyond_those_A": 3.39, "Voronoi_volume_A3": 17.9, "from_the_nearest_Si_site_A": 0.45, "Bader_charge_e": 0.43}, "emptiest_Si_site_before_it_was_emptied": {"height_A": 0.09, "neighbours_A": {"Ni": [2.19], "Si": [2.37, 2.38, 2.41, 2.48]}, "next_atom_beyond_those_A": 3.05, "Voronoi_volume_A3": 16.1}, "nearest_atom_to_that_site_now_A": 1.93, "Zn_to_that_A": 1.93, "over_the_lowest_form_eV": {"r²SCAN": 0.19}}, {"form": "G", "Zn": {"height_A": 1.76, "neighbours_A": {"Ni": [2.42, 2.46, 2.47], "Si": [2.48, 2.56, 2.63, 2.67, 2.73, 2.82]}, "next_atom_beyond_those_A": 3.19, "Voronoi_volume_A3": 15.5, "from_the_nearest_Si_site_A": 0.13, "Bader_charge_e": 0.36}, "emptiest_Si_site_before_it_was_emptied": {"height_A": 0.97, "neighbours_A": {"Ni": [2.32, 2.33, 2.34], "Si": [2.41, 2.52, 2.63, 2.64, 2.76, 2.89]}, "next_atom_beyond_those_A": 3.64, "Voronoi_volume_A3": 14.8}, "nearest_atom_to_that_site_now_A": 2.12, "Zn_to_that_A": 3.72, "host_atoms_well_off_their_sites": 1, "over_the_lowest_form_eV": {"r²SCAN": 0.38}}, {"form": "H", "Zn": {"height_A": 2.04, "neighbours_A": {"Ni": [2.35, 2.45, 2.46], "Si": [2.37, 2.58, 2.61, 2.61, 2.71, 2.81]}, "next_atom_beyond_those_A": 3.1, "Voronoi_volume_A3": 14.7, "from_the_nearest_Si_site_A": 0.21, "Bader_charge_e": 0.29}, "emptiest_Si_site_before_it_was_emptied": {"height_A": 0.09, "neighbours_A": {"Ni": [2.19], "Si": [2.37, 2.38, 2.41, 2.48]}, "next_atom_beyond_those_A": 3.05, "Voronoi_volume_A3": 16.1}, "nearest_atom_to_that_site_now_A": 2.08, "Zn_to_that_A": 4.48, "over_the_lowest_form_eV": {"r²SCAN": 0.44}}, {"form": "I", "Zn": {"height_A": 2.55, "neighbours_A": {"Ni": [2.48, 2.51, 2.52, 2.6], "Si": [2.59, 2.71, 2.76, 2.83, 3.14]}, "next_atom_beyond_those_A": 3.52, "Voronoi_volume_A3": 17.7, "from_the_nearest_Si_site_A": 0.1, "Bader_charge_e": 0.41}, "emptiest_Si_site_before_it_was_emptied": {"height_A": 2.14, "neighbours_A": {"Ni": [2.26, 2.27, 2.28], "Si": [2.37, 2.61, 2.66, 2.66, 2.72, 2.73]}, "next_atom_beyond_those_A": 3.46, "Voronoi_volume_A3": 14.0}, "nearest_atom_to_that_site_now_A": 2.17, "Zn_to_that_A": 2.64, "over_the_lowest_form_eV": {"r²SCAN": 0.51}}, {"form": "J", "Zn": {"height_A": 2.13, "neighbours_A": {"Ni": [2.34, 2.42, 2.47], "Si": [2.41, 2.59, 2.65, 2.74, 2.78]}, "next_atom_beyond_those_A": 3.32, "Voronoi_volume_A3": 16.9, "from_the_nearest_Si_site_A": 0.19, "Bader_charge_e": 0.31}, "emptiest_Si_site_before_it_was_emptied": {"height_A": 2.63, "neighbours_A": {"Ni": [2.38, 2.39, 2.42, 2.43], "Si": [2.63, 2.71, 2.72, 2.76, 2.83]}, "next_atom_beyond_those_A": 3.25, "Voronoi_volume_A3": 15.8}, "nearest_atom_to_that_site_now_A": 2.5, "Zn_to_that_A": 2.55, "over_the_lowest_form_eV": {"r²SCAN": 0.91}}], "main_hops": [{"hop": 1, "between_forms": ["J", "I"], "atoms_that_move_A": [["Zn", 2.47]], "Zn_at_the_top": {"height_A": 2.35, "neighbours_A": {"Ni": [2.24, 2.24]}, "next_atom_beyond_those_A": 2.82, "Voronoi_volume_A3": 18.9, "Bader_charge_e": 0.44}, "top_over_its_two_ends_eV": {"r²SCAN": [0.29, 0.69]}, "top_over_the_lowest_form_eV": {"r²SCAN": 1.2}}, {"hop": 2, "between_forms": ["C", "E"], "atoms_that_move_A": [["Zn", 3.95]], "Zn_at_the_top": {"height_A": 0.68, "neighbours_A": {"Si": [2.38, 2.43, 2.44, 2.59, 2.9, 3.03], "Ni": [2.42, 2.76, 2.84, 2.91, 3.09]}, "next_atom_beyond_those_A": 3.48, "Voronoi_volume_A3": 16.3, "Bader_charge_e": 0.38}, "top_over_its_two_ends_eV": {"r²SCAN": [1.21, 1.11]}, "top_over_the_lowest_form_eV": {"r²SCAN": 1.27}}, {"hop": 3, "between_forms": ["G", "F"], "atoms_that_move_A": [["Si", 2.41], ["Si", 2.25], ["Ni", 1.27]], "Si_at_the_top": {"height_A": 0.82, "neighbours_A": {"Ni": [2.17, 2.2]}, "next_atom_beyond_those_A": 2.52, "Voronoi_volume_A3": 16.3, "Bader_charge_e": 0.36}, "top_over_its_two_ends_eV": {"r²SCAN": [0.96, 1.15]}, "top_over_the_lowest_form_eV": {"r²SCAN": 1.34}}, {"hop": 4, "between_forms": ["H", "J"], "atoms_that_move_A": [["Si", 3.09]], "Si_at_the_top": {"height_A": 0.56, "neighbours_A": {"Ni": [2.17, 2.57], "Si": [2.29, 2.5, 2.72]}, "next_atom_beyond_those_A": 2.98, "Voronoi_volume_A3": 17.8, "Bader_charge_e": 0.25}, "top_over_its_two_ends_eV": {"r²SCAN": [0.94, 0.47]}, "top_over_the_lowest_form_eV": {"r²SCAN": 1.38}}], "lowest_route_along_[001]": {"hops_in_a_repeat": 10, "repeat_A": {"[001]": 5.39, "[1-30]": 0.0}, "highest_hop": 3, "migration_barrier_eV": {"r²SCAN": 1.34, "PBEsol": 1.15, "RPBE": 1.21}}, "lowest_route_along_[1-30]": {"hops_in_a_repeat": 17, "repeat_A": {"[001]": 0.0, "[1-30]": 8.52}, "highest_hop": 4, "migration_barrier_eV": {"r²SCAN": 1.38, "PBEsol": 1.17, "RPBE": 1.25}}}], "result": {"in the perfect crystal": {"migration_barrier_eV": {"r²SCAN": 1.46, "PBEsol": 1.34, "RPBE": 1.26}}, "along [001]": {"migration_barrier_eV": {"r²SCAN": 1.34, "PBEsol": 1.15, "RPBE": 1.21}}, "along [1-30]": {"migration_barrier_eV": {"r²SCAN": 1.38, "PBEsol": 1.17, "RPBE": 1.25}}, "easiest_top_over_the_lowest_state_in_the_perfect_crystal_eV": {"r²SCAN": 1.97, "PBEsol": 1.62, "RPBE": 1.46}, "easiest_direction_less_the_perfect_crystal_eV": {"r²SCAN": -0.12, "PBEsol": -0.19, "RPBE": -0.05}, "with_the_segregation_energy_counted": {"about": "That difference plus the segregation energy is the change in the activation energy of the flux that this defect carries, while it's dilute and in equilibrium with the perfect crystal. A strongly bound one soon fills its sites, and then gains less. Another defect may carry more."}, "log10_rates": {"about": "The common logarithm of (kT/h) exp(−E/kT), per second, with that migration barrier as E. The prefactor is assumed, and entropies and correlation are left out, so it may be off by a few powers of ten. It's for a defect that is already there.", "at_100_C": {"easiest direction": {"r²SCAN": -5.2, "PBEsol": -2.6, "RPBE": -3.5, "spread": 2.6}, "perfect crystal": {"r²SCAN": -6.8, "PBEsol": -5.2, "RPBE": -4.1, "spread": 2.7}}, "at_400_C": {"easiest direction": {"r²SCAN": 3.1, "PBEsol": 4.5, "RPBE": 4.1, "spread": 1.4}, "perfect crystal": {"r²SCAN": 2.2, "PBEsol": 3.1, "RPBE": 3.7, "spread": 1.5}}}}, "structures": {"of": "Zn in place of Si, with one Si vacancy, at the boundary, relaxed in r²SCAN", "cell_A": [[5.3861, 8.5162, 0.0], [-5.3861, 8.5162, 0.0], [0.0, 0.0, 24.5604]], "boundary_at_z_A": 12.28, "symbols": "Ni Ni Ni Ni Ni Ni Ni Ni Ni Ni Si Si Si Si Si Si Si Si Si Si Si Si Si Si Si Si Ni Ni Ni Ni Ni Ni Ni Ni Ni Ni Ni Ni Ni Ni Ni Ni Ni Ni Ni Ni Ni Ni Ni Ni Ni Ni Ni Ni Ni Ni Ni Ni Ni Ni Ni Ni Ni Ni Ni Ni Ni Ni Ni Ni Ni Ni Si Si Si Si Si Si Si Si Si Si Si Si Si Si Si Si Si Si Si Si Si Si Si Si Si Si Si Si Si Si Si Si Si Si Si Si Si Si Si Si Si Si Si Si Si Si Si Si Si Si Si Si Si Si Si Si Si Si Si Si Si Si Si Si Si Si Si Si Si Si Si Si Si Si Si Si Si Si Si Si Si Si Si Si Si Si Si Si Si Si Si Si Si Si Zn", "lowest_form_A": [[2.83, 5.17, 0.98], [0.07, 2.16, 1.95], [5.24, 6.17, 22.59], [2.83, 0.36, 23.68], [1.24, 7.05, 24.38], [2.83, 13.69, 0.98], [0.07, 10.68, 1.95], [5.24, 14.68, 22.59], [2.83, 8.87, 23.68], [1.24, 15.56, 24.38], [1.49, 0.48, 1.1], [3.96, 0.62, 1.16], [1.39, 1.93, 22.72], [4.0, 2.03, 22.74], [3.91, 4.52, 23.6], [1.41, 4.79, 23.68], [4.14, 7.03, 24.36], [0.13, 2.95, 24.47], [1.49, 9.0, 1.1], [3.96, 9.14, 1.16], [1.39, 10.44, 22.72], [4.0, 10.54, 22.74], [3.91, 13.04, 23.6], [1.41, 13.3, 23.68], [4.14, 15.54, 24.36], [0.13, 11.46, 24.47], [2.79, 8.32, 3.02], [0.11, 5.72, 3.66], [2.79, 3.22, 4.52], [0.13, 0.63, 5.44], [2.8, 6.58, 6.27], [0.11, 4.04, 7.02], [2.81, 1.46, 7.93], [0.07, 7.48, 8.73], [2.89, 4.8, 9.54], [0.19, 2.37, 10.41], [2.89, 8.4, 11.4], [4.16, 1.49, 12.1], [2.66, 3.39, 13.31], [5.31, 6.25, 14.27], [2.51, 0.22, 15.22], [5.29, 2.74, 15.97], [2.59, 5.3, 16.77], [5.27, 7.88, 17.7], [2.6, 1.94, 18.53], [5.28, 4.49, 19.28], [2.56, 7.08, 20.19], [5.34, 1.12, 21.05], [2.6, 3.7, 21.84], [2.8, 16.83, 3.03], [0.1, 14.24, 3.65], [2.81, 11.74, 4.48], [0.13, 9.16, 5.43], [2.81, 15.08, 6.27], [0.14, 12.54, 6.98], [2.86, 10.0, 7.91], [0.12, 15.92, 8.75], [2.81, 13.36, 9.58], [0.18, 10.88, 10.3], [2.64, 16.67, 11.4], [5.06, 9.59, 12.58], [2.55, 11.84, 13.28], [5.17, 14.75, 14.28], [2.59, 8.69, 15.3], [5.27, 11.31, 15.97], [2.56, 13.81, 16.81], [5.24, 16.4, 17.69], [2.62, 10.47, 18.55], [5.3, 13.01, 19.29], [2.57, 15.6, 20.2], [5.34, 9.64, 21.05], [2.61, 12.22, 21.84], [1.45, 6.65, 2.04], [4.1, 6.66, 2.14], [4.11, 4.0, 2.64], [1.48, 4.0, 2.65], [1.43, 1.51, 3.69], [4.15, 1.51, 3.72], [1.43, 7.42, 4.6], [4.17, 7.44, 4.62], [1.46, 4.9, 5.37], [4.14, 4.89, 5.33], [4.14, 2.33, 6.22], [1.47, 2.34, 6.23], [4.16, 8.28, 7.12], [1.48, 8.3, 7.14], [4.17, 5.7, 7.92], [1.46, 5.75, 8.02], [1.47, 3.21, 8.74], [4.2, 3.16, 8.69], [1.45, 0.59, 9.6], [4.15, 0.62, 9.78], [3.98, 6.62, 10.45], [1.58, 4.17, 11.3], [4.04, 3.79, 11.38], [1.77, 1.75, 11.91], [5.37, 5.58, 12.19], [3.86, 7.89, 13.44], [3.95, 1.84, 14.32], [1.15, 1.89, 14.28], [1.25, 4.5, 14.9], [3.92, 4.47, 14.97], [3.94, 6.99, 15.95], [1.19, 6.99, 15.93], [3.92, 1.06, 16.83], [1.21, 1.08, 16.86], [3.93, 3.63, 17.6], [1.25, 3.63, 17.6], [1.25, 6.2, 18.46], [3.91, 6.19, 18.48], [1.25, 0.24, 19.37], [3.94, 0.24, 19.39], [1.26, 2.83, 20.19], [3.96, 2.81, 20.19], [3.93, 5.37, 20.97], [1.24, 5.36, 20.99], [3.96, 7.94, 21.87], [1.3, 7.91, 22.08], [1.45, 15.17, 2.03], [4.1, 15.17, 2.15], [4.12, 12.52, 2.63], [1.48, 12.52, 2.64], [1.44, 10.03, 3.68], [4.16, 10.02, 3.72], [1.43, 15.93, 4.59], [4.18, 15.96, 4.63], [1.48, 13.4, 5.32], [4.15, 13.4, 5.34], [4.16, 10.87, 6.21], [1.51, 10.85, 6.2], [4.15, 16.82, 7.1], [1.48, 16.79, 7.11], [4.19, 14.24, 7.97], [1.45, 14.21, 7.92], [1.49, 11.68, 8.7], [4.2, 11.7, 8.79], [1.53, 9.05, 9.65], [4.2, 9.16, 9.74], [4.11, 15.13, 10.43], [1.43, 15.04, 10.46], [1.54, 12.49, 11.32], [4.04, 12.28, 11.5], [1.29, 10.01, 12.05], [5.37, 14.16, 12.14], [3.85, 16.5, 13.37], [1.24, 16.47, 13.34], [3.91, 10.37, 14.34], [1.27, 10.33, 14.4], [1.26, 12.98, 14.96], [3.85, 12.98, 14.94], [3.88, 15.53, 15.95], [1.23, 15.52, 15.97], [3.95, 9.6, 16.86], [1.23, 9.56, 16.9], [3.93, 12.16, 17.62], [1.24, 12.13, 17.62], [1.24, 14.71, 18.5], [3.9, 14.7, 18.49], [1.23, 8.76, 19.36], [3.96, 8.76, 19.39], [1.25, 11.34, 20.19], [3.98, 11.34, 20.2], [3.94, 13.88, 20.97], [1.24, 13.86, 20.99], [3.96, 16.46, 21.87], [1.3, 16.43, 22.08], [1.34, 7.74, 13.25]], "top_of_the_easiest_route_A": [[2.83, 5.17, 0.98], [0.07, 2.16, 1.95], [5.24, 6.17, 22.59], [2.83, 0.36, 23.68], [1.24, 7.05, 24.38], [2.83, 13.69, 0.98], [0.07, 10.68, 1.95], [5.24, 14.68, 22.59], [2.83, 8.87, 23.68], [1.24, 15.56, 24.38], [1.49, 0.48, 1.1], [3.96, 0.62, 1.16], [1.39, 1.93, 22.72], [4.0, 2.03, 22.74], [3.91, 4.52, 23.6], [1.41, 4.79, 23.68], [4.14, 7.03, 24.36], [0.13, 2.95, 24.47], [1.49, 9.0, 1.1], [3.96, 9.14, 1.16], [1.39, 10.44, 22.72], [4.0, 10.54, 22.74], [3.91, 13.04, 23.6], [1.41, 13.3, 23.68], [4.14, 15.54, 24.36], [0.13, 11.46, 24.47], [2.77, 8.32, 3.01], [0.08, 5.71, 3.65], [2.76, 3.22, 4.53], [0.09, 0.63, 5.43], [2.73, 6.6, 6.23], [0.01, 4.02, 7.02], [2.78, 1.44, 7.92], [0.03, 7.45, 8.81], [2.71, 4.85, 9.35], [0.07, 2.24, 10.38], [2.64, 8.3, 11.44], [4.11, 1.42, 12.09], [2.73, 3.47, 13.46], [5.31, 6.2, 14.32], [2.56, 0.22, 15.24], [5.36, 2.72, 15.97], [2.62, 5.31, 16.82], [5.31, 7.91, 17.71], [2.64, 1.95, 18.53], [5.32, 4.5, 19.27], [2.59, 7.09, 20.21], [5.35, 1.13, 21.04], [2.62, 3.7, 21.83], [2.77, 16.83, 3.03], [0.08, 14.24, 3.66], [2.77, 11.72, 4.47], [0.09, 9.14, 5.43], [2.78, 15.07, 6.26], [0.12, 12.53, 6.97], [2.78, 9.97, 7.91], [0.1, 15.9, 8.69], [2.74, 13.36, 9.63], [0.15, 10.87, 10.3], [2.5, 16.67, 11.42], [5.23, 9.52, 12.58], [2.63, 11.89, 13.28], [5.34, 14.89, 14.19], [2.67, 8.69, 15.28], [5.32, 11.34, 15.93], [2.64, 13.84, 16.78], [5.3, 16.4, 17.69], [2.66, 10.47, 18.54], [5.32, 13.01, 19.29], [2.6, 15.6, 20.21], [5.36, 9.64, 21.06], [2.62, 12.22, 21.84], [1.43, 6.64, 2.03], [4.08, 6.66, 2.14], [4.09, 3.99, 2.65], [1.47, 4.0, 2.64], [1.41, 1.51, 3.7], [4.13, 1.52, 3.73], [1.39, 7.43, 4.56], [4.14, 7.45, 4.62], [1.4, 4.88, 5.35], [4.1, 4.9, 5.34], [4.11, 2.33, 6.24], [1.42, 2.34, 6.25], [4.11, 8.27, 7.12], [1.41, 8.28, 7.13], [4.14, 5.7, 7.86], [1.33, 5.73, 7.87], [1.38, 3.14, 8.75], [4.12, 3.19, 8.73], [1.39, 0.56, 9.58], [4.05, 0.66, 9.82], [1.5, 6.55, 10.43], [2.62, 4.37, 11.46], [1.82, 1.97, 11.84], [4.84, 5.09, 12.41], [3.94, 7.84, 13.39], [1.45, 7.95, 13.43], [4.01, 1.83, 14.31], [1.23, 1.88, 14.27], [1.3, 4.54, 14.95], [4.0, 4.46, 15.08], [4.0, 7.0, 15.99], [1.27, 7.01, 15.98], [3.97, 1.06, 16.83], [1.25, 1.1, 16.86], [3.98, 3.62, 17.61], [1.28, 3.64, 17.61], [1.28, 6.2, 18.5], [3.95, 6.21, 18.5], [1.28, 0.26, 19.38], [3.98, 0.25, 19.38], [1.28, 2.83, 20.19], [4.0, 2.83, 20.19], [3.95, 5.36, 20.96], [1.25, 5.36, 21.0], [3.98, 7.95, 21.88], [1.31, 7.91, 22.09], [1.43, 15.16, 2.03], [4.08, 15.18, 2.14], [4.09, 12.5, 2.62], [1.46, 12.52, 2.63], [1.4, 10.01, 3.69], [4.14, 10.02, 3.71], [1.4, 15.93, 4.6], [4.15, 15.94, 4.63], [1.45, 13.39, 5.31], [4.1, 13.38, 5.31], [4.09, 10.84, 6.2], [1.46, 10.84, 6.19], [4.11, 16.8, 7.11], [1.44, 16.78, 7.09], [4.1, 14.22, 7.99], [1.42, 14.2, 7.93], [1.43, 11.7, 8.72], [4.11, 11.66, 8.82], [1.46, 9.12, 9.63], [4.1, 9.06, 9.74], [3.99, 15.13, 10.5], [1.3, 14.99, 10.52], [1.39, 12.53, 11.41], [4.08, 12.24, 11.48], [1.12, 10.03, 12.11], [5.46, 14.08, 12.12], [3.84, 16.52, 13.34], [1.28, 16.37, 13.39], [4.0, 10.37, 14.27], [1.38, 10.37, 14.42], [1.35, 13.0, 14.96], [3.96, 13.05, 14.89], [3.97, 15.55, 15.92], [1.26, 15.53, 15.98], [4.01, 9.63, 16.84], [1.3, 9.56, 16.91], [3.98, 12.17, 17.6], [1.31, 12.15, 17.61], [1.3, 14.72, 18.48], [3.95, 14.71, 18.49], [1.27, 8.77, 19.37], [3.98, 8.77, 19.4], [1.28, 11.35, 20.18], [4.0, 11.34, 20.2], [3.95, 13.88, 20.97], [1.26, 13.88, 20.99], [3.98, 16.46, 21.88], [1.32, 16.42, 22.08], [4.1, 6.53, 10.53]]}, "run_times": ["search for forms and paths on the learned potential PET-MAD (167 atoms): 9,090 s on 16 vCPUs (Intel Xeon).", "r²SCAN relaxations of forms, paths and saddles in the DFT code, 17 runs (167 atoms): 29 to 149 s each on one H100.", "force constants on the learned potential PET-MAD, from which DFT's optimiser starts, 16 runs (167 atoms): 56 to 473 s each on 8 vCPUs (AMD EPYC, Intel Xeon).", "search for forms and paths on the learned potential PET-MAD, 12 runs (95 to 167 atoms): 2 to 889 s each on 8 vCPUs (AMD EPYC, Intel Xeon).", "r²SCAN single point, with a search for lower electronic states, in the DFT code, 14 runs (167 atoms): 33 to 46 s each on one H100.", "PBEsol stresses of the perfect crystal, for its lattice, in the DFT code (3 atoms): 6 s on 16 vCPUs (AMD EPYC).", "PBEsol single point, with a search for lower electronic states, in the DFT code, 4 runs (167 atoms): 20 to 24 s each on one H100.", "RPBE stresses of the perfect crystal, for its lattice, in the DFT code (3 atoms): 6 s on 16 vCPUs (AMD EPYC).", "RPBE single point, with a search for lower electronic states, in the DFT code, 4 runs (167 atoms): 20 to 31 s each on one H100.", "r²SCAN single point, with a search for lower electronic states, in the DFT code (168 atoms): 42 s on one H200.", "PBEsol single point, with a search for lower electronic states, in the DFT code (168 atoms): 24 s on one H200.", "RPBE single point, with a search for lower electronic states, in the DFT code (168 atoms): 18 s on one H200.", "r²SCAN relaxations of forms, paths and saddles in the DFT code, 5 runs (95 atoms): 210 to 301 s each on 8 vCPUs (AMD EPYC 9755).", "r²SCAN single point, with a search for lower electronic states, in the DFT code, 7 runs (95 to 96 atoms): 488 to 691 s each on 8 vCPUs (AMD EPYC, AMD EPYC 9755).", "PBEsol single point, with a search for lower electronic states, in the DFT code, 4 runs (95 to 96 atoms): 199 to 223 s each on 8 vCPUs (AMD EPYC, AMD EPYC 9755).", "RPBE single point, with a search for lower electronic states, in the DFT code, 4 runs (95 to 96 atoms): 197 to 275 s each on 8 vCPUs (AMD EPYC, AMD EPYC 9755)."]}